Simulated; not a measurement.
{"formula": "La2MgCo2", "space_group": "Immm", "property": "plasma frequency and Fermi velocity", "method": {"name": "r²SCAN", "program": "The DFT code and BoltzTraP2 26.3.1", "known_error": "In our tests on 28 metals, its plasma frequencies missed the measured ones by 13% in the median and were mostly too high, most of all in the magnets Fe and FeSn, at 1.7 and 2.6 times the measured."}, "notes": ["BoltzTraP2 interpolated the bands from 719 irreducible k-points. The sums over the Fermi surface are at 300 K, without spin–orbit coupling, averaged over magnetic domains. The plasma frequency is Drude's, unscreened. All electrons are taken to have one mean free path λ, which isn't calculated. Correlations that make electrons heavier are left out.", "These are the figures of the magnetic order that is given, and can change much with that order.", "The remaining notes are on the crystal's structure and ground state.", "r²SCAN puts the magnetic metals Cr, Fe and Co too low in energy beside many of their compounds, so one that has been made can seem unstable, most of all where that element is among its competing phases.", "r²SCAN can give a metal moments that are too large, or that the real one lacks, and can choose the wrong order."], "caution": "The crystal's structure or ground state is in some doubt; see the notes after the results.", "structure": {"cell": {"a": 4.411, "b": 5.869, "c": 8.865}, "sites": [["La", "4i", 0, 0, 0.2957], ["Mg", "2b", 0, 0.5, 0.5], ["Co", "4g", 0, 0.3095, 0]], "relaxed_in": "r²SCAN", "starting_structure": "a guess, made by putting other elements into a known structure and scaling its cell"}, "values": {"plasma_frequency_eV": 2.04, "rms_fermi_velocity_1e5_m_per_s": 2.76, "resistivity_times_mean_free_path_1e-16_ohm_m2": 35.3, "lowest_plasma_frequency_eV": 1.83, "highest_plasma_frequency_eV": 2.36, "resistivity_times_mean_free_path_along_best_axis_1e-16_ohm_m2": 27.4, "resistivity_times_mean_free_path_along_worst_axis_1e-16_ohm_m2": 42.8}, "ground_state": {"method": "r²SCAN", "program": "dft", "energy_above_hull_meV_per_atom": 138, "magnetic_order": "antiferromagnetic"}, "notes_on_the_results": {"notes": ["The plasma frequency is 2.36 eV along b, 1.89 along a and 1.83 along c, with a root mean square of 2.04. On their own k-mesh, these sums have 0.48 states per eV and atom at the Fermi level.", "The resistivity times λ is 27.4 × 10⁻¹⁶ Ω m² along b, 39.8 along a and 42.8 along c, with a harmonic mean of 35.3.", "The remaining notes are on the crystal's structure and ground state.", "Another structure of this formula, one from Alexandria in space group Cmmm, lies 83 meV per atom below the crystal.", "In its magnetic order, a distortion strains the crystal by up to 2.0% and shifts atoms by up to 0.09 Å, which is averaged out in the structure that is given."]}, "run_times": {"this_property": ["r²SCAN single point with band energies, 6 runs (10 atoms, 384 k-points, spin-polarised): from 31 s (bands at 109 k-points) to 62 s (bands at 359 k-points) on 16 vCPUs (AMD EPYC), summing to 5.0 min.", "BoltzTraP2, band interpolation and Boltzmann transport, 3 runs (10 atoms, 16 bands): from 4 s (109 irreducible k-points) to 5 s (719 irreducible k-points) on 4 vCPUs (Intel Xeon), summing to 13 s.", "Together these used 81 vCPU-minutes."]}}